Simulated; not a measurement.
{"material": "amorphous Hf₀.₆La₀.₄O₁.₈ on monolayer MoTe₂", "family": "amorphous insulators on monolayer channels", "design": {"channel": "MoTe2", "host": "Hf", "guest": "La", "share": 0.4, "nitrogen": 0}, "what": "one periodic stack of amorphous Hf₀.₆La₀.₄O₁.₈ and monolayer MoTe₂, with two interfaces", "formula": "Hf27La18Mo12H8O85Te24", "method": "A stack is periodic, with one perfect trigonal prismatic sheet of 12 formula units between the two faces of a film of the insulator. The film was melted and quenched alone by the learned potential PET-MAD, with every mass set to 25 u, and four hydrogens on each face, which extra anions balance (two H₂O in an oxide). Restraints kept it within 21 Å, the anions apart, and each hydrogen on an anion near its face. That potential, with D3's dispersion, laid the sheet on the film and set the stack's height. Then r²SCAN+rVV10 relaxed its atoms for up to about eight steps at Γ, and r²SCAN at one other k-point lined up the sheet and the film's middle by the potentials at their atoms. The insulator's edges are medians over 6 cells of the glass alone, which PET-MAD quenched and r²SCAN relaxed. They are from PBE0 with 1/ε∞ of exact exchange, in one snapshot of PET-MAD's zero-point and 300 K vibrations. The sheet is cut from the 2H crystal, as r²SCAN+rVV10 relaxes that. Its edges are the free sheet's in HSE06, each moved as spin–orbit coupling moves r²SCAN's. The code is our DFT code, but for the crystal, the spin–orbit shifts and the glass's ε∞, which are VASP's.", "check_against_measurements": {"summary": "This method failed its check, against 20 barriers for holes by photoemission on MoS₂ and WS₂ of one or more layers. A change of insulator was 1.31 eV off (root mean square), where 0.5 was allowed and predicting no change gives 1.28. The values were 1.0 eV off, and the worst, one each of TiO₂ and ZnO, 2.5 eV. Three changes of channel on silica were 0.95 eV off, against 0.57. Six conduction edges by internal photoemission were from 0.4 eV too low to 1.4 eV too high. These figures are from before hydrogen was tethered to the anions in the melt. The channel's gap, which the barrier for electrons subtracts, is unchecked, as are the density, the permittivity and the bonds.", "properties": {}}, "caveats": ["The barriers rest on the dipoles of the film's faces, which the potential and the assumed amount of hydrogen set, and the standard errors leave that out. The potential feels no long-range field, and nothing keeps a film unpolarised. So a stack's barriers are for the film's middle, between faces whose own can differ by 2 eV. An insulator that is grown on a sheet may meet it quite differently, and its screening of the sheet's gap isn't included.", "A stack has a gap if r²SCAN gives it over 0.3 eV at its one k-point. The others are averaged in, and the mean is unsound if they are the majority.", "By our own rule, a cell is partly crystallised if its cations' strongest Bragg peak is over half a perfect crystal's. Glassy ones have 0.15 to 0.4 of it, and some lie between.", "The hybrid's gaps of these glasses can miss those of real films by about 2 eV either way. Silica's is 9.9 eV against a measured 8.9 (Afanas'ev and Stesmans, 2000).", "The quick quench leaves defects in some films, such as molecules of water, or silicon with under four anions."], "this_stack": {"electron_barrier_ev": 2.144, "hole_barrier_ev": 2.317, "r2scan_gap_at_one_k_point_ev": 1.456}, "mean_of_all_stacks": {"electron_barrier_ev": 2.554, "hole_barrier_ev": 1.907, "percent_with_a_gap": 100.0}, "partly_crystallised": false, "strongest_bragg_peak_of_the_cations": 0.277, "closest_pair_across_without_hydrogen": {"atoms": "Te–O", "angstrom": 3.0}, "hydrogens_on_no_anion": 0, "oxygens_with_two_or_more_hydrogens": 0, "quench_ps": 14.4, "structure_from_learned_potential": {"lattice_angstrom": [[12.271, 0.0, 0.0], [-6.135, 10.627, 0.0], [0.0, 0.0, 23.342]], "sites_fractional": [["Mo", 0.1703, 0.662, 0.0808], ["Te", 0.8356, 0.3273, 0.006], ["Te", 0.8378, 0.3268, 0.161], ["Mo", 0.3374, 0.9924, 0.0822], ["Te", 0.9995, 0.6577, 0.0057], ["Te", 0.0049, 0.6594, 0.1594], ["Mo", 0.1694, 0.1602, 0.0822], ["Te", 0.8363, 0.826, 0.0054], ["Te", 0.8365, 0.8274, 0.1598], ["Mo", 0.3368, 0.4915, 0.0817], ["Te", 0.0041, 0.1613, 0.0047], ["Te", 0.0049, 0.1615, 0.1603], ["Mo", 0.5029, 0.8262, 0.082], ["Te", 0.169, 0.4925, 0.0049], ["Te", 0.1714, 0.4958, 0.1563], ["Mo", 0.5014, 0.3256, 0.083], ["Te", 0.1686, 0.9912, 0.0071], ["Te", 0.1704, 0.993, 0.1592], ["Mo", 0.6702, 0.6598, 0.0834], ["Te", 0.336, 0.3246, 0.0047], ["Te", 0.3353, 0.3254, 0.1591], ["Mo", 0.841, 0.995, 0.0823], ["Te", 0.5035, 0.6584, 0.0058], ["Te", 0.5015, 0.6587, 0.1595], ["Mo", 0.6707, 0.1631, 0.084], ["Te", 0.3375, 0.8272, 0.0037], ["Te", 0.3368, 0.8259, 0.1585], ["Mo", 0.8356, 0.4921, 0.084], ["Te", 0.5041, 0.1603, 0.0056], ["Te", 0.5016, 0.16, 0.1595], ["Mo", 0.0015, 0.8248, 0.0832], ["Te", 0.6686, 0.4911, 0.0076], ["Te", 0.6685, 0.4924, 0.1605], ["Mo", 0.0018, 0.3257, 0.0823], ["Te", 0.6731, 0.9986, 0.0082], ["Te", 0.673, 0.9928, 0.1577], ["O", 0.2263, 0.3585, 0.6716], ["O", 0.3735, 0.9517, 0.6766], ["La", 0.167, 0.2784, 0.325], ["Hf", 0.8072, 0.0913, 0.6798], ["O", 0.469, 0.5455, 0.7021], ["Hf", 0.7319, 0.5623, 0.3414], ["Hf", 0.5274, 0.716, 0.5554], ["O", 0.271, 0.9068, 0.3641], ["O", 0.4614, 0.4358, 0.8289], ["Hf", 0.9535, 0.6496, 0.6339], ["O", 0.093, 0.445, 0.7729], ["O", 0.78, 0.8661, 0.8119], ["O", 0.4235, 0.1405, 0.422], ["O", 0.0369, 0.3799, 0.2818], ["O", 0.7705, 0.6993, 0.3979], ["Hf", 0.2496, 0.0619, 0.3747], ["O", 0.2785, 0.8418, 0.5626], ["Hf", 0.4909, 0.0083, 0.6003], ["O", 0.1255, 0.7681, 0.6874], ["O", 0.8675, 0.7389, 0.6706], ["La", 0.5957, 0.6608, 0.8541], ["La", 0.5368, 0.1168, 0.7443], ["O", 0.6372, 0.7109, 0.6274], ["O", 0.3864, 0.0807, 0.5634], ["O", 0.5683, 0.3381, 0.5109], ["La", 0.7532, 0.5707, 0.4967], ["O", 0.2113, 0.7236, 0.4471], ["O", 0.093, 0.2943, 0.4238], ["La", 0.279, 0.5578, 0.4618], ["O", 0.4341, 0.7323, 0.3266], ["O", 0.0663, 0.9556, 0.7611], ["La", 0.1223, 0.9105, 0.8628], ["La", 0.6895, 0.8212, 0.4395], ["O", 0.8928, 0.3433, 0.6158], ["O", 0.0588, 0.0308, 0.5303], ["O", 0.8494, 0.1559, 0.8308], ["O", 0.2393, 0.8793, 0.7929], ["O", 0.8393, 0.7911, 0.508], ["La", 0.439, 0.352, 0.4338], ["O", 0.7834, 0.2615, 0.5123], ["La", 0.3872, 0.9256, 0.459], ["O", 0.3638, 0.4861, 0.3862], ["O", 0.6433, 0.4062, 0.7148], ["O", 0.0599, 0.894, 0.3826], ["O", 0.886, 0.4383, 0.8213], ["O", 0.6911, 0.8887, 0.5417], ["O", 0.2228, 0.2553, 0.7861], ["O", 0.5651, 0.0395, 0.5219], ["Hf", 0.7542, 0.3674, 0.6591], ["O", 0.7086, 0.8967, 0.3391], ["O", 0.2955, 0.4542, 0.2687], ["O", 0.2116, 0.1632, 0.4332], ["O", 0.0765, 0.5165, 0.4976], ["Hf", 0.8714, 0.8135, 0.7514], ["Hf", 0.3669, 0.2412, 0.8181], ["La", 0.7365, 0.4911, 0.8027], ["Hf", 0.6278, 0.5564, 0.673], ["O", 0.9655, 0.2325, 0.7131], ["O", 0.1179, 0.3415, 0.5681], ["O", 0.6682, 0.0695, 0.6247], ["O", 0.9443, 0.1873, 0.5029], ["La", 0.644, 0.2159, 0.4356], ["O", 0.1448, 0.0776, 0.3107], ["Hf", 0.9051, 0.1543, 0.4107], ["O", 0.1622, 0.0175, 0.6497], ["O", 0.6623, 0.9821, 0.7387], ["O", 0.93, 0.7094, 0.7925], ["O", 0.3516, 0.576, 0.5759], ["O", 0.9853, 0.7066, 0.4557], ["O", 0.92, 0.5755, 0.5518], ["O", 0.1829, 0.9279, 0.4817], ["Hf", 0.7514, 0.0761, 0.5366], ["La", 0.0882, 0.6489, 0.796], ["Hf", 0.3083, 0.4005, 0.5935], ["O", 0.87, 0.9669, 0.6998], ["O", 0.4625, 0.6859, 0.7979], ["La", 0.1067, 0.147, 0.7081], ["O", 0.6239, 0.863, 0.8905], ["Hf", 0.9991, 0.8921, 0.4649], ["Hf", 0.1089, 0.7527, 0.3875], ["O", 0.3684, 0.2577, 0.3391], ["Hf", 0.5602, 0.9127, 0.325], ["O", 0.3027, 0.3858, 0.4994], ["O", 0.2892, 0.1166, 0.8762], ["O", 0.4568, 0.7535, 0.4822], ["O", 0.5599, 0.0208, 0.8327], ["La", 0.0898, 0.4448, 0.6665], ["O", 0.6683, 0.4377, 0.4082], ["O", 0.7439, 0.5111, 0.619], ["Hf", 0.9228, 0.419, 0.3285], ["O", 0.0465, 0.588, 0.3507], ["Hf", 0.911, 0.3104, 0.7837], ["O", 0.9504, 0.1342, 0.3316], ["Hf", 0.2697, 0.7592, 0.6426], ["O", 0.286, 0.6446, 0.6979], ["Hf", 0.196, 0.9969, 0.5661], ["Hf", 0.1335, 0.2195, 0.4968], ["O", 0.4826, 0.4226, 0.6145], ["La", 0.926, 0.9324, 0.3211], ["O", 0.6927, 0.6492, 0.7525], ["Hf", 0.2149, 0.9484, 0.7208], ["Hf", 0.0986, 0.6955, 0.5216], ["O", 0.7491, 0.6126, 0.8856], ["O", 0.5721, 0.214, 0.6341], ["O", 0.5433, 0.0014, 0.3883], ["La", 0.8611, 0.8818, 0.5985], ["O", 0.8741, 0.0806, 0.6032], ["O", 0.1131, 0.6188, 0.6058], ["O", 0.2815, 0.2163, 0.5681], ["O", 0.5818, 0.6219, 0.5041], ["O", 0.9206, 0.9864, 0.4246], ["O", 0.557, 0.2583, 0.8242], ["O", 0.7606, 0.2476, 0.7253], ["O", 0.1027, 0.7291, 0.8807], ["O", 0.046, 0.8105, 0.5766], ["O", 0.5471, 0.0128, 0.2608], ["O", 0.4622, 0.8262, 0.6168], ["O", 0.848, 0.2844, 0.3871], ["O", 0.3526, 0.1327, 0.7469], ["Hf", 0.7111, 0.9832, 0.8218], ["O", 0.7386, 0.0449, 0.4498], ["La", 0.3136, 0.4737, 0.7691], ["Hf", 0.4757, 0.2687, 0.5804], ["O", 0.8929, 0.712, 0.2997], ["O", 0.5807, 0.5457, 0.3056], ["Hf", 0.4335, 0.5713, 0.3134], ["La", 0.5215, 0.7555, 0.7055], ["O", 0.7914, 0.4489, 0.3024], ["O", 0.9193, 0.5125, 0.6944], ["Hf", 0.9639, 0.3569, 0.5366], ["H", 0.1092, 0.4476, 0.2628], ["H", 0.9188, 0.6845, 0.2663], ["H", 0.4176, 0.2765, 0.3047], ["H", 0.4988, 0.0533, 0.2685], ["H", 0.8354, 0.647, 0.8977], ["H", 0.4819, 0.9638, 0.8513], ["H", 0.563, 0.2166, 0.8582], ["H", 0.5578, 0.8672, 0.9107]]}, "structure_after_r2scan": {"lattice_angstrom": [[12.271, 0.0, 0.0], [-6.135, 10.627, 0.0], [0.0, 0.0, 23.342]], "sites_fractional": [["Mo", 0.1781, 0.6577, 0.0815], ["Te", 0.8425, 0.3064, 0.0033], ["Te", 0.8429, 0.3036, 0.1656], ["Mo", 0.3607, 0.9723, 0.0819], ["Te", 0.0071, 0.635, 0.0026], ["Te", 0.0134, 0.6391, 0.1643], ["Mo", 0.1782, 0.1572, 0.0823], ["Te", 0.8465, 0.8079, 0.003], ["Te", 0.8455, 0.8061, 0.1644], ["Mo", 0.3603, 0.472, 0.0825], ["Te", 0.011, 0.1398, 0.0017], ["Te", 0.0143, 0.1418, 0.1644], ["Mo", 0.4957, 0.7915, 0.0828], ["Te", 0.1758, 0.4717, 0.0125], ["Te", 0.1776, 0.4742, 0.1501], ["Mo", 0.4934, 0.2907, 0.0817], ["Te", 0.1758, 0.9712, 0.0139], ["Te", 0.1786, 0.9734, 0.1526], ["Mo", 0.6793, 0.6565, 0.0834], ["Te", 0.3441, 0.3069, 0.0008], ["Te", 0.3445, 0.3062, 0.1632], ["Mo", 0.8648, 0.9743, 0.0837], ["Te", 0.5119, 0.6395, 0.0034], ["Te", 0.5103, 0.6396, 0.1628], ["Mo", 0.6775, 0.1567, 0.0848], ["Te", 0.3454, 0.8066, 0.0009], ["Te", 0.3447, 0.8074, 0.1632], ["Mo", 0.8601, 0.4709, 0.0854], ["Te", 0.513, 0.1408, 0.0021], ["Te", 0.5067, 0.1408, 0.1621], ["Mo", 0.9943, 0.7878, 0.0837], ["Te", 0.6793, 0.4724, 0.0142], ["Te", 0.6762, 0.472, 0.1538], ["Mo", 0.9923, 0.2878, 0.0831], ["Te", 0.682, 0.9779, 0.016], ["Te", 0.6808, 0.9723, 0.1531], ["O", 0.2188, 0.3623, 0.6712], ["O", 0.3677, 0.9552, 0.6759], ["La", 0.1706, 0.2834, 0.3268], ["Hf", 0.8015, 0.0979, 0.6793], ["O", 0.4608, 0.5488, 0.701], ["Hf", 0.7444, 0.5735, 0.3447], ["Hf", 0.5224, 0.719, 0.5542], ["O", 0.2605, 0.9044, 0.3631], ["O", 0.4602, 0.4422, 0.8276], ["Hf", 0.9528, 0.6584, 0.6339], ["O", 0.0856, 0.4519, 0.7739], ["O", 0.7692, 0.8723, 0.8109], ["O", 0.4212, 0.1412, 0.4217], ["O", 0.0468, 0.3864, 0.2796], ["O", 0.7851, 0.7241, 0.3928], ["Hf", 0.2487, 0.0653, 0.3749], ["O", 0.2787, 0.8386, 0.5604], ["Hf", 0.4856, 0.0092, 0.5986], ["O", 0.121, 0.7726, 0.6871], ["O", 0.8683, 0.7487, 0.671], ["La", 0.5902, 0.6698, 0.8532], ["La", 0.5316, 0.1236, 0.7411], ["O", 0.6329, 0.7142, 0.6266], ["O", 0.3785, 0.0819, 0.566], ["O", 0.5618, 0.3403, 0.5114], ["La", 0.7478, 0.5713, 0.5016], ["O", 0.2036, 0.7257, 0.4455], ["O", 0.0899, 0.3019, 0.4234], ["La", 0.2716, 0.5602, 0.4584], ["O", 0.444, 0.7372, 0.3138], ["O", 0.0593, 0.9602, 0.7613], ["La", 0.1188, 0.9215, 0.8627], ["La", 0.6872, 0.8266, 0.4397], ["O", 0.8857, 0.3445, 0.6165], ["O", 0.0519, 0.0362, 0.53], ["O", 0.8388, 0.1617, 0.8321], ["O", 0.2313, 0.8843, 0.7925], ["O", 0.8337, 0.7922, 0.5091], ["La", 0.437, 0.3575, 0.4341], ["O", 0.779, 0.2675, 0.5124], ["La", 0.3792, 0.9231, 0.4569], ["O", 0.3688, 0.4952, 0.3841], ["O", 0.6379, 0.4127, 0.7142], ["O", 0.0617, 0.9067, 0.3857], ["O", 0.8773, 0.4443, 0.8213], ["O", 0.6872, 0.8936, 0.5411], ["O", 0.2183, 0.2622, 0.7868], ["O", 0.5594, 0.0431, 0.5204], ["Hf", 0.7514, 0.3756, 0.6584], ["O", 0.7126, 0.9062, 0.3409], ["O", 0.3071, 0.4514, 0.2666], ["O", 0.2111, 0.1722, 0.4318], ["O", 0.075, 0.5204, 0.4986], ["Hf", 0.8635, 0.8189, 0.7511], ["Hf", 0.3639, 0.2486, 0.8169], ["La", 0.7245, 0.494, 0.804], ["Hf", 0.6182, 0.5578, 0.6725], ["O", 0.9587, 0.2374, 0.7148], ["O", 0.1129, 0.3461, 0.5677], ["O", 0.6622, 0.0731, 0.6238], ["O", 0.9398, 0.1928, 0.5024], ["La", 0.6414, 0.2129, 0.4348], ["O", 0.1467, 0.0826, 0.31], ["Hf", 0.9025, 0.1581, 0.4103], ["O", 0.1518, 0.0215, 0.6502], ["O", 0.6548, 0.9901, 0.7385], ["O", 0.9191, 0.7144, 0.7943], ["O", 0.3481, 0.58, 0.5757], ["O", 0.982, 0.7108, 0.4551], ["O", 0.9181, 0.5784, 0.5524], ["O", 0.1797, 0.9347, 0.484], ["Hf", 0.7468, 0.0805, 0.5367], ["La", 0.0772, 0.6537, 0.7964], ["Hf", 0.3024, 0.4047, 0.5931], ["O", 0.8598, 0.9704, 0.6998], ["O", 0.4545, 0.6907, 0.7968], ["La", 0.1006, 0.1522, 0.7093], ["O", 0.6137, 0.8699, 0.8908], ["Hf", 0.9939, 0.8941, 0.4658], ["Hf", 0.0949, 0.7509, 0.3833], ["O", 0.3717, 0.2615, 0.3392], ["Hf", 0.5667, 0.9193, 0.3211], ["O", 0.2986, 0.391, 0.4988], ["O", 0.2872, 0.1265, 0.876], ["O", 0.4538, 0.7552, 0.4801], ["O", 0.5488, 0.026, 0.8313], ["La", 0.0837, 0.4498, 0.6671], ["O", 0.672, 0.4523, 0.4096], ["O", 0.7396, 0.5186, 0.6178], ["Hf", 0.9279, 0.419, 0.3269], ["O", 0.0523, 0.5767, 0.3579], ["Hf", 0.9034, 0.316, 0.7848], ["O", 0.9526, 0.1387, 0.3318], ["Hf", 0.2663, 0.7625, 0.6419], ["O", 0.2814, 0.6484, 0.6976], ["Hf", 0.1897, 0.006, 0.5662], ["Hf", 0.1292, 0.2244, 0.4959], ["O", 0.4754, 0.4231, 0.6151], ["La", 0.9269, 0.9374, 0.3237], ["O", 0.6846, 0.6562, 0.7509], ["Hf", 0.2084, 0.9526, 0.7198], ["Hf", 0.0973, 0.6994, 0.5205], ["O", 0.7354, 0.6126, 0.8883], ["O", 0.5692, 0.2209, 0.6342], ["O", 0.5367, 0.9966, 0.3851], ["La", 0.858, 0.8885, 0.599], ["O", 0.8706, 0.0878, 0.6034], ["O", 0.1089, 0.6228, 0.6064], ["O", 0.2752, 0.2198, 0.5671], ["O", 0.578, 0.6242, 0.5036], ["O", 0.9183, 0.994, 0.4265], ["O", 0.5521, 0.2622, 0.8227], ["O", 0.7559, 0.2562, 0.7251], ["O", 0.0954, 0.7387, 0.8825], ["O", 0.0442, 0.8163, 0.5764], ["O", 0.5962, 0.0454, 0.2597], ["O", 0.4596, 0.829, 0.6168], ["O", 0.8422, 0.2833, 0.3844], ["O", 0.3453, 0.1378, 0.7457], ["Hf", 0.7008, 0.9898, 0.8219], ["O", 0.7338, 0.0525, 0.4495], ["La", 0.3064, 0.4804, 0.769], ["Hf", 0.4692, 0.27, 0.5807], ["O", 0.9423, 0.7153, 0.316], ["O", 0.5984, 0.5611, 0.3051], ["Hf", 0.4429, 0.5751, 0.3103], ["La", 0.5204, 0.7612, 0.7046], ["O", 0.805, 0.4635, 0.3022], ["O", 0.9155, 0.5193, 0.6942], ["Hf", 0.9595, 0.3616, 0.5371], ["H", 0.1214, 0.4504, 0.2602], ["H", 0.953, 0.6722, 0.2837], ["H", 0.4124, 0.2774, 0.3025], ["H", 0.5711, 0.1059, 0.2693], ["H", 0.8244, 0.6542, 0.8967], ["H", 0.4682, 0.9682, 0.848], ["H", 0.5563, 0.215, 0.8551], ["H", 0.5469, 0.8748, 0.91]]}, "definitions": "The barrier for holes is the channel's valence edge less the insulator's, and that for electrons is the insulator's conduction edge less the channel's. By our own rule, the glass's valence edge passes over one filled level for every 20 anions, which in oxides usually puts it 0.2 to 0.7 eV under the highest, and with nitrogen can put it further. Its conduction edge passes over up to as many empty levels that are spread over fewer than ten atoms.", "run_times": ["r²SCAN and HSE06 on the channel in our DFT code, 2 runs (3 to 12 atoms): 17 to 235 s each on 16 vCPUs (AMD EPYC, Intel Xeon).", "melt, quench and vibrations of the glass with PET-MAD, 6 runs (98 atoms): 1,473 to 1,861 s each on 4 vCPUs (AMD EPYC).", "r²SCAN relaxation of the glass in our DFT code, 6 runs (98 atoms): 194 to 507 s each on 16 vCPUs (AMD EPYC, Intel Xeon).", "levels of the glass in our DFT code, once with HSE06 and twice with dielectric-dependent PBE0, 6 runs (98 atoms): 481 to 1,260 s each on 16 vCPUs (AMD EPYC, Intel Xeon).", "melt and quench of the film with PET-MAD, 16 runs (138 atoms): 2,335 to 3,879 s each on 4 vCPUs (AMD EPYC).", "relaxation of the sheet on the film with PET-MAD and D3, 16 runs (174 atoms): 405 to 807 s each on 4 vCPUs (AMD EPYC).", "r²SCAN+rVV10 relaxation of the stack in our DFT code, 16 runs (174 atoms): 125 to 255 s each on 16 vCPUs (AMD EPYC, Intel Xeon)."]}